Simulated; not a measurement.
{"film": "amorphous In–Ga–Zn oxide (In:Ga:Zn = 1:1:4)", "defect": "one added H", "method": "Plane-wave PAW DFT in VASP 6.6.1, with the potentials In_d, Ga_d_GW, Zn, O and H, at 450 eV, in a periodic amorphous cell of about 72 metal atoms, made self-consistent at the one k-point (¼, ¼, ¼). Each run begins with a rough one in PBEsol, which in a charged cell gives a BRMIX warning, as it starts from neutral atoms. Every run is a single point at a structure that r²SCAN relaxed in our DFT code, in a cell that a learned potential had quenched. A defect's structure is a minimum from a search about one site. It needn't be the lowest there, nor its charge the stable one. The cell has one defect for about 100 O, and a uniform background cancels any charge. Its O are matched to the perfect film's by the least movement, which also names any vacant site, and a distance from the defect is from the nearest of that site and its H. The O K edge is the absorption of X-rays by one O's 1s electron, in the dipole approximation, as the mean of three polarisations. The cell is made self-consistent, without spin, with a whole 1s electron or half of one taken from that O and from the cell, in the meta-GGA r²SCAN or LAK. With that density held, the empty levels are found at four special k-points. A line's energy is its level, plus the cost in total energy of the whole hole in the same functional, plus one constant for each method, which puts crystalline ZnO's highest peak at 537.6 eV, the median of seven published spectra, which span 1.1 eV. Lines are Gaussians, 1 eV wide at half height, and there are no vibrations or excitations of a second electron. Everything is for 528 to 548 eV. The edge is where the cross-section first reaches 0.25 Mb, the mean energy is weighted by it, and a peak is a maximum that stands out by 3% of the highest. An initial-state shift is the depth of r²SCAN's 1s level with no hole, less the mean in the perfect cell. For that, the levels of the half of the atoms that lie furthest from the defect are aligned with the perfect cell's. The O is the hydroxyl's, or at a vacancy the one within 4 Å whose level the vacancy changes most, up or down. It's compared with the O at the same site of the perfect film. A film's spectrum would be the mean over all its O. The initial-state shifts aren't corrected for the charged defect's periodic images or background. In, Ga and Zn count as bonded to O within 2.65, 2.35 and 2.5 Å, and to H within 2.45, 2.2 and 2.25, and H to O within 1.3.", "film's_making": "The film is modelled by 6 cubic, periodic and stoichiometric cells of 156 atoms, with no surface and no hydrogen of their own. A learned potential cooled each from a melt, at 10 K/ps from 1,900 to 700 K, at no pressure. 2 more of this film's cells were dropped for beginning to crystallise. r²SCAN relaxed the cells to zero pressure, though a cube keeps a shear stress of about 1 GPa, and aged them: it put a vacancy (neutral, and +2) or a proton at each O, or a hydride beside each metal atom, relaxed, undid that and relaxed again, and kept any form that was over 0.04 eV lower with no O–O or metal–metal bond. A wider search can still find lower ones. A sputtered or ALD film isn't made so, and its structure may differ.", "known_errors": "At three sites in r²SCAN with a whole hole, a 3×3×3 mesh in place of the four k-points changed the cross-section by 1% on average, and moved the edge and peaks by at most 0.1 eV, though a faint peak can come or go. No larger cell was tried, and no second code has repeated a spectrum.", "lab_check": "Six measured peaks of crystalline β-Ga₂O₃, In₂O₃ and Mg(OH)₂ were compared with our nearest ones. On the scale that we had fixed beforehand, from the highest peaks of ZnO and MgO, r²SCAN's with a whole hole were 1.0 eV off on average, or 30% of the peaks' spacing, which misses our bar of 15%. That matched different peaks of MgO, so after seeing the spectra we set the scale here on ZnO alone. On it the miss is 0.5 eV (15%) with a whole hole in either functional, which is no fresh test. Half a hole does as well on the oxides, but gives no separate first peak in the hydroxide. The heights weren't checked, and we found no measured spectrum of a film like these or of a defect.", "series": "O K edges: added H atoms in amorphous In–Ga–Zn oxide (In:Ga:Zn = 1:1:4)", "cell": {"name": "cell 2, site 98", "atoms_with_no_defect": "In12 Ga12 Zn48 O84", "side_Å": 12.43, "film's_density_g/cm³": 5.7}, "charge": "+1", "hydrogen_is": "a hydroxyl", "atoms_within_4_Å_of_the_defect_or_described_below,_by_their_numbers_in_this_cell,_xyz_in_Å": "H 156: 0.00 0.00 0.00; O 74: 0.18 -0.28 0.92; O 97: -0.66 0.89 -1.51; Zn 48: 0.74 -0.14 -2.33; Ga 23: 0.13 1.30 2.13; O 98: -0.82 2.35 0.96; Zn 24: -1.55 -1.30 1.76; Zn 52: -2.34 1.22 -0.47; Zn 30: 1.93 -0.90 1.70; In 1: 0.17 2.82 -1.02; O 141: -2.90 -0.11 0.87; Zn 42: 3.02 0.69 -0.40; O 117: -0.94 -2.89 0.79; O 140: 0.55 -2.09 -2.41; O 81: 2.07 1.18 2.19; Zn 61: -0.69 -2.96 -1.23; O 80: 2.14 2.49 -0.31; O 105: -0.86 0.00 3.22; O 82: 2.64 -0.09 -2.14; O 144: 3.18 -1.24 0.38; O 147: -3.47 0.10 -1.84; In 6: -1.97 0.41 -3.41", "about_this_form": ["The film doesn't go back once this defect is undone, so its changes include a lasting rearrangement."], "O": "atom 74", "is": "a hydroxyl's O", "neighbours_(and_how_many_O_each_metal_has)": "Ga at 1.99 Å (5 O), Zn at 2.01 Å (4 O), Zn at 2.18 Å (5 O); H at 0.979 Å", "from_the_defect_Å": 0.98, "in_the_perfect_film": "Zn at 1.97 Å (4 O), Ga at 1.98 Å (5 O), Zn at 2.01 Å (4 O), Zn at 2.05 Å (4 O)", "moved_from_there_Å": 0.32, "initial-state_shift_in_r²SCAN_eV": 0.74, "of_which_the_change_from_the_perfect_film_eV": 0.7, "absorption_in_the_perfect_film": {"cross-section_in_Mb_at_every_0.5_eV_from_528_eV": {"r²SCAN, whole hole": "0.00 0.00 0.00 0.00 0.00 0.01 0.02 0.07 0.19 0.39 0.62 0.81 0.93 1.01 0.93 0.81 0.73 0.67 0.70 0.80 0.83 0.75 0.66 0.69 0.75 0.75 0.70 0.62 0.57 0.54 0.47 0.37 0.35 0.33 0.31 0.30 0.31 0.31 0.30 0.31 0.32", "r²SCAN, half a hole": "0.00 0.00 0.00 0.00 0.01 0.02 0.06 0.14 0.26 0.42 0.57 0.71 0.87 0.99 0.98 0.86 0.73 0.73 0.87 0.99 0.97 0.83 0.78 0.84 0.90 0.93 0.88 0.84 0.81 0.74 0.58 0.49 0.45 0.41 0.39 0.39 0.38 0.35 0.34 0.36 0.37", "LAK, whole hole": "0.00 0.00 0.00 0.00 0.00 0.01 0.03 0.08 0.21 0.41 0.63 0.80 0.90 0.97 0.90 0.79 0.70 0.64 0.68 0.78 0.79 0.71 0.63 0.65 0.71 0.71 0.67 0.60 0.56 0.53 0.47 0.37 0.34 0.32 0.30 0.30 0.31 0.31 0.30 0.30 0.31"}, "peaks_in_eV_(and_Mb)": {"r²SCAN, whole hole": "534.5 (1.01), 537.8 (0.83), 540.2 (0.76)", "r²SCAN, half a hole": "534.7 (1.01), 537.7 (1.01), 540.4 (0.93)", "LAK, whole hole": "534.5 (0.97), 537.8 (0.80), 540.2 (0.72)"}, "edge_eV": {"r²SCAN, whole hole": 532.16, "r²SCAN, half a hole": 531.97, "LAK, whole hole": 532.12}, "mean_energy_eV": {"r²SCAN, whole hole": 538.72, "r²SCAN, half a hole": 539.02, "LAK, whole hole": 538.7}}, "absorption_with_the_defect": {"cross-section_in_Mb_at_every_0.5_eV_from_528_eV": {"r²SCAN, whole hole": "0.00 0.00 0.00 0.00 0.00 0.00 0.00 0.00 0.01 0.02 0.07 0.18 0.35 0.53 0.71 0.93 1.10 0.99 0.81 0.73 0.76 0.96 1.21 1.25 1.07 0.89 0.86 0.82 0.74 0.71 0.62 0.54 0.47 0.40 0.37 0.39 0.40 0.38 0.34 0.33 0.31", "r²SCAN, half a hole": "0.00 0.00 0.00 0.00 0.00 0.00 0.00 0.00 0.02 0.04 0.10 0.19 0.29 0.39 0.52 0.75 0.91 0.86 0.69 0.54 0.56 0.75 1.02 1.18 1.18 1.21 1.29 1.24 1.17 1.05 0.92 0.82 0.69 0.55 0.54 0.57 0.52 0.46 0.43 0.40 0.37", "LAK, whole hole": "0.00 0.00 0.00 0.00 0.00 0.00 0.00 0.00 0.01 0.02 0.07 0.17 0.34 0.52 0.70 0.89 1.09 1.04 0.85 0.75 0.75 0.90 1.14 1.21 1.05 0.85 0.79 0.78 0.71 0.69 0.63 0.55 0.50 0.43 0.38 0.39 0.41 0.38 0.35 0.32 0.31"}, "peaks_in_eV_(and_Mb)": {"r²SCAN, whole hole": "536.0 (1.11), 539.3 (1.27)", "r²SCAN, half a hole": "536.1 (0.91), 541.1 (1.29)", "LAK, whole hole": "536.1 (1.11), 539.4 (1.22)"}, "edge_eV": {"r²SCAN, whole hole": 533.72, "r²SCAN, half a hole": 533.81, "LAK, whole hole": 533.76}, "mean_energy_eV": {"r²SCAN, whole hole": 539.84, "r²SCAN, half a hole": 540.59, "LAK, whole hole": 539.86}}, "change_from_the_perfect_film_eV": {"edge": {"r²SCAN, whole hole": 1.56, "r²SCAN, half a hole": 1.84, "LAK, whole hole": 1.63}, "mean energy": {"r²SCAN, whole hole": 1.12, "r²SCAN, half a hole": 1.57, "LAK, whole hole": 1.16}}, "run_times": ["r²SCAN ground state, with core levels and field gradients, in VASP, 2 runs (156 to 157 atoms): 633 to 643 s each on 16 vCPUs (AMD EPYC).", "r²SCAN single point with a core hole, and its absorption at that density, in VASP, 2 runs (156 to 157 atoms): 1,148 to 2,292 s each on 16 vCPUs (AMD EPYC).", "r²SCAN single point with half a core hole, and its absorption at that density, in VASP, 2 runs (156 to 157 atoms): 1,464 to 1,737 s each on 16 vCPUs (AMD EPYC, Intel Xeon).", "LAK single point with a core hole, and its absorption at that density, in VASP, 2 runs (156 to 157 atoms): 1,612 to 2,149 s each on 16 vCPUs (AMD EPYC).", "LAK ground state, with core levels and field gradients, in VASP, 2 runs (156 to 157 atoms): 452 to 791 s each on 16 vCPUs (AMD EPYC, Intel Xeon)."]}